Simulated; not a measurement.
{"subject": "A step of wet etching: the Ge–O bond of Ge(OH)₃–OSiH₃, attacked in water by OH⁻, with 6 further water molecules", "context": "The cluster is a free molecule that stands for one site of SiGe's oxide, with no lattice to hold it. The etchant is met in TMAH, KOH and ammonia baths. Clusters and etchants are crossed systematically, so this needn't be a workable etch, and one step's rate isn't a film's etch rate.", "cluster_smiles": "[OH][Ge:1]([OH])([OH])[O:2][SiH3]", "etchant_smiles": "[OH-:3]", "numbered_atoms": "1 is the centre, 2 leaves it, and 3 or an atom like it attacks. Protons on N, O, S and halogens are free to move, so the names are of the starting forms.", "total_charge": -1, "method": {"search": "A learned potential (OrbMol-v2), with a correction for the solvent that we fitted to DFT, searched at random for the complexes, intermediates and saddles, with protons passing directly or by way of the other molecules. It kept only paths on which the named etchant breaks the named bond, though a water may bind the centre too, and which leave the cluster's other bonds whole. So an attack by another of the molecules, on another bond or on a capping group may be faster. Most of that search ran on a quicker network that we taught to copy the potential, which then refined the lowest. All structures are closed shells, so no path by way of radicals, or of the solid's own electrons and holes, was searched.", "structures_and_vibrations": "B3LYP-D4 in PySCF, in a C-PCM continuum of water with SMD's radii (but at least 2 Å for metals), then converged the lowest candidates, followed each saddle downhill to both its ends by relaxations in short steps, and gave the vibrations, by differences of its forces. Its basis is def2-SVP on H to F, and def2-TZVP on heavier atoms without the main groups' f functions, with diffuse functions on N, chalcogens and halogens. Every structure, vibration and energy here is from DFT or beyond. ", "energies": "Final energies are single points by PySCF, in the def2-TZVPD basis with density fitting, in SMD's continuum of water at 25 °C, with SMD18's radii for Br and I and at least 2 Å for each metal. Elements past Kr have def2's scalar-relativistic core potentials, and there is no other relativity, no spin–orbit coupling and no counterpoise correction. The second continuum is C-PCM, with 1.2 times the van der Waals radii (1.32 Å for H, and at least 2.4 Å for metals) and no surface tensions. The values in a vacuum are on the same structures. There most ions with two or more negative charges don't bind their last electrons, which only the basis holds in. CCSD(T) is a composite estimate of its basis limit in a vacuum, with ωB97M-V's solvation energy added: Hartree–Fock in quadruple zeta, MP2's correlation extrapolated from triple and quadruple zeta (both by PySCF), and Psi4's DLPNO-CCSD(T) less its local MP2 in triple zeta, with its normal cut-offs, but for a tight one on pairs and looser ones on triples. The bases are jun-cc-pV(n+d)Z for H, B to F and Al to Cl, cc-pwCVnZ for the d block, and aug-cc-pwCVnZ less its highest diffuse shell for the heavier p block, with core potentials from Cu on. The d block's outer cores and the heavier p block's d shells are correlated, and other cores are frozen. On 14 small reactions of ours, the local approximation was 0.014 eV (0.6% of their mean size) from canonical CCSD(T) on average, and at most 0.04 eV (3%), and bound every complex a little too weakly.", "charges_and_bond_orders": "Charges, Wiberg's bond orders (both in intrinsic atomic orbitals) and frontier levels are ωB97M-V's in SMD. Atoms are numbered by their lines in that point's own structure, and angles are in degrees.", "free_energies": "A free energy adds to each method's energy the zero-point and thermal terms of a rigid rotor and harmonic oscillator, with Grimme's free-rotor entropy for soft modes, at 1 mol/L. Each state is the lowest arrangement that was found for it, with no symmetry number or entropy of conformers, so values are for one bond. Changes of conformer and of hydrogen bonds, the moves of protons away from an intermediate's centre or within the reactants' and products' complexes, and a metal's uptake of water are all taken to be fast.", "barriers_and_rates": "The barrier is the largest rise in free energy along the path, from the separate reactants, their complex, or any intermediate that is reached before that rise's top. B3LYP-D4, with estimated thermal terms, judges which minima off the path are so reached. But where such a minimum seemed deep enough to raise the barrier, and its way in lay within about 30 kJ/mol of that top, ωB97M-V at 25 °C settles it for all methods. Every method's barrier is along the path that is lowest by ωB97M-V, which needn't be its own lowest. Rates are Eyring's, with no tunnelling or recrossing. The continuum is that of pure water at 25 °C at every temperature, which is a rough stand-in for a hot or concentrated bath, and its own entropy is counted in the energy. Bringing molecules together costs a gas's entropy here, so a barrier from the separate reactants probably grows too fast with temperature, by roughly 15 kJ/mol in 100 K, and these rates give no reliable activation energy."}, "known_errors": "These calculations missed their check against measurements, in every method. On 31 measured rates of molecules in water, ωB97M-V's barriers are 13 kJ/mol (17%) off on average, which is over a hundredfold in rate. It orders 49 of 53 clearly different pairs of molecules' rates rightly, but its differences are about as far off as the measured ones are large. Against 19 etch rates of Si, Ge and their compounds, each taken as one site's barrier, it's 27 kJ/mol (30%) off, and orders only 16 of 21 clear pairs rightly, so it doesn't predict selectivities. Its 22 activation energies are 30 kJ/mol (51%) too low on average. No molecule tested an oxidation, fluoride's attack on Si, or any bond of Si or Ge but Si–O, and nothing tested HfO₂, ZrO₂, a low-k film or any III–V compound but AlN. Water's own path also runs in such a bath, so a barrier above water's doesn't mean that this etchant slows the step. In our own tests, three new searches in place of the one, with an earlier and less thorough way of following them up, moved 102 barriers by 4 kJ/mol (6%) on average, 13 of them by over 10, and by at most 26. Converging and vibrating the structures again in a triple-zeta basis on every atom moved 21 smaller cases' barriers by 1.2 kJ/mol (1.4%) on average, and by at most 4. The forces leave out the grid's response. Adding it, on a finer grid, moved 34 structures' free energies by 0.3 kJ/mol on average (0.4% of a typical barrier), and by at most 3.", "separate_reactants": {"about": "The zero of every level is the cluster alone at 1 mol/L, and the etchant together with its waters at 1 mol/L, each in the continuum. The etchant's waters are arranged as in a further search, for forms with fewer hydrogen bonds, whose softer vibrations lower the free energy. ", "cluster": {"centre": "Ge2", "centre's_charge": 1.8, "centre's_neighbours": [{"atoms": "Ge2–O5", "group": "O(Si), which leaves", "length_ang": 1.762, "bond_order": 0.74, "charge": -0.98, "hydrogen_bonds_accepted": 0}, {"atoms": "Ge2–O1", "group": "OH", "length_ang": 1.772, "bond_order": 0.78, "charge": -0.86, "hydrogen_bonds_accepted": 0, "angle_from_the_leaving_atom": 102}, {"atoms": "Ge2–O3", "group": "OH", "length_ang": 1.771, "bond_order": 0.78, "charge": -0.87, "hydrogen_bonds_accepted": 0, "angle_from_the_leaving_atom": 113}, {"atoms": "Ge2–O4", "group": "OH", "length_ang": 1.771, "bond_order": 0.78, "charge": -0.87, "hydrogen_bonds_accepted": 0, "angle_from_the_leaving_atom": 112}], "highest_filled_eV": -11.138, "lowest_empty_eV": 0.47, "imaginary_modes_counted_as_real_per_cm": ["2i"]}, "etchant_with_its_waters": {"molecules": "OH⁻ + 6 H₂O", "highest_filled_eV": -10.06}}, "mechanism": "associative: the centre takes a new group, and the bond breaks afterwards", "lowest_path_found": [{"point": "the reactants' complex", "molecules": "GeSiH₅O₄⁻ + 7 H₂O", "free_energy_at_25_C_kJ_per_mol": {"ωB97M-V": -9.8, "PBE0-D3(BJ)": -14.4, "r²SCAN-D4": -18.1, "LC-ωPBE-D3(BJ)": -3.7, "ωB97M-V in C-PCM": -19.2}, "energy_without_thermal_terms_by_ωB97M-V_kJ_per_mol": -98.3, "centre": "Ge2", "centre's_charge": 1.71, "centre's_neighbours": [{"atoms": "Ge2–O5", "group": "O(Si), which leaves", "length_ang": 1.79, "bond_order": 0.69, "charge": -0.99, "hydrogen_bonds_accepted": 0}, {"atoms": "Ge2–O1", "group": "O", "length_ang": 1.726, "bond_order": 0.95, "charge": -0.97, "hydrogen_bonds_accepted": 3, "angle_from_the_leaving_atom": 112}, {"atoms": "Ge2–O3", "group": "OH", "length_ang": 1.801, "bond_order": 0.71, "charge": -0.87, "hydrogen_bonds_accepted": 1, "angle_from_the_leaving_atom": 107}, {"atoms": "Ge2–O4", "group": "OH", "length_ang": 1.779, "bond_order": 0.77, "charge": -0.9, "hydrogen_bonds_accepted": 0, "angle_from_the_leaving_atom": 102}], "imaginary_modes_counted_as_real_per_cm": ["11i"]}, {"point": "saddle 1", "what": "Between the two ends of its descents, Ge2–O7 forms.", "unstable_mode_per_cm": "90i", "that_mode_mostly_changes": ["Ge2–O7"], "free_energy_at_25_C_kJ_per_mol": {"ωB97M-V": 18.2, "PBE0-D3(BJ)": 17.4, "r²SCAN-D4": 6.9, "LC-ωPBE-D3(BJ)": 27.7, "ωB97M-V in C-PCM": 2.7}, "energy_without_thermal_terms_by_ωB97M-V_kJ_per_mol": -76.2, "centre": "Ge2", "centre's_charge": 1.72, "centre's_neighbours": [{"atoms": "Ge2–O5", "group": "O(Si), which leaves", "length_ang": 1.81, "bond_order": 0.66, "charge": -1.0, "hydrogen_bonds_accepted": 0}, {"atoms": "Ge2–O1", "group": "OH", "length_ang": 1.771, "bond_order": 0.8, "charge": -0.9, "hydrogen_bonds_accepted": 0, "angle_from_the_leaving_atom": 98}, {"atoms": "Ge2–O3", "group": "OH", "length_ang": 1.788, "bond_order": 0.75, "charge": -0.88, "hydrogen_bonds_accepted": 0, "angle_from_the_leaving_atom": 96}, {"atoms": "Ge2–O4", "group": "OH", "length_ang": 1.789, "bond_order": 0.73, "charge": -0.86, "hydrogen_bonds_accepted": 1, "angle_from_the_leaving_atom": 98}, {"atoms": "Ge2–O7", "group": "OH₂", "length_ang": 2.399, "bond_order": 0.21, "charge": -0.78, "hydrogen_bonds_accepted": 0, "angle_from_the_leaving_atom": 175}], "other_imaginary_modes_counted_as_real_per_cm": ["21i"]}, {"point": "intermediate 1", "what": "an adduct", "molecules": "GeSiH₈O₅ + OH⁻ + 5 H₂O", "free_energy_at_25_C_kJ_per_mol": {"ωB97M-V": 15.3, "PBE0-D3(BJ)": 14.7, "r²SCAN-D4": 2.6, "LC-ωPBE-D3(BJ)": 24.5, "ωB97M-V in C-PCM": 1.6}, "energy_without_thermal_terms_by_ωB97M-V_kJ_per_mol": -79.4, "centre": "Ge2", "centre's_charge": 1.71, "centre's_neighbours": [{"atoms": "Ge2–O5", "group": "O(Si), which leaves", "length_ang": 1.834, "bond_order": 0.62, "charge": -1.01, "hydrogen_bonds_accepted": 0}, {"atoms": "Ge2–O1", "group": "OH", "length_ang": 1.786, "bond_order": 0.76, "charge": -0.89, "hydrogen_bonds_accepted": 0, "angle_from_the_leaving_atom": 95}, {"atoms": "Ge2–O3", "group": "OH", "length_ang": 1.796, "bond_order": 0.74, "charge": -0.88, "hydrogen_bonds_accepted": 0, "angle_from_the_leaving_atom": 93}, {"atoms": "Ge2–O4", "group": "OH", "length_ang": 1.799, "bond_order": 0.72, "charge": -0.87, "hydrogen_bonds_accepted": 1, "angle_from_the_leaving_atom": 94}, {"atoms": "Ge2–O7", "group": "OH₂", "length_ang": 2.173, "bond_order": 0.32, "charge": -0.75, "hydrogen_bonds_accepted": 0, "angle_from_the_leaving_atom": 177}]}, {"point": "saddle 2", "what": "Between the two ends of its descents, H31 moves from O7 to O13.", "unstable_mode_per_cm": "155i", "that_mode_mostly_changes": ["O13–H31", "O7–H31"], "free_energy_at_25_C_kJ_per_mol": {"ωB97M-V": 11.4, "PBE0-D3(BJ)": 10.4, "r²SCAN-D4": -2.3, "LC-ωPBE-D3(BJ)": 20.0, "ωB97M-V in C-PCM": -1.5}, "energy_without_thermal_terms_by_ωB97M-V_kJ_per_mol": -79.3, "note": "By ωB97M-V, with the thermal terms, it lies under a neighbouring minimum, and so is no barrier from that side.", "centre": "Ge2", "centre's_charge": 1.71, "centre's_neighbours": [{"atoms": "Ge2–O5", "group": "O(Si), which leaves", "length_ang": 1.844, "bond_order": 0.6, "charge": -1.01, "hydrogen_bonds_accepted": 0}, {"atoms": "Ge2–O1", "group": "OH", "length_ang": 1.791, "bond_order": 0.75, "charge": -0.9, "hydrogen_bonds_accepted": 0, "angle_from_the_leaving_atom": 92}, {"atoms": "Ge2–O3", "group": "OH", "length_ang": 1.803, "bond_order": 0.73, "charge": -0.89, "hydrogen_bonds_accepted": 0, "angle_from_the_leaving_atom": 92}, {"atoms": "Ge2–O4", "group": "OH", "length_ang": 1.805, "bond_order": 0.7, "charge": -0.86, "hydrogen_bonds_accepted": 1, "angle_from_the_leaving_atom": 93}, {"atoms": "Ge2–O7", "group": "OH₂", "length_ang": 2.098, "bond_order": 0.37, "charge": -0.76, "hydrogen_bonds_accepted": 0, "angle_from_the_leaving_atom": 177}], "other_changing_bonds": [{"atoms": "O7–H31", "length_ang": 1.093, "bond_order": 0.55}, {"atoms": "O13–H31", "length_ang": 1.369, "bond_order": 0.3}]}, {"point": "intermediate 2", "what": "an adduct", "molecules": "GeSiH₇O₅⁻ + 6 H₂O", "free_energy_at_25_C_kJ_per_mol": {"ωB97M-V": -23.3, "PBE0-D3(BJ)": -16.8, "r²SCAN-D4": -28.2, "LC-ωPBE-D3(BJ)": -11.2, "ωB97M-V in C-PCM": -34.6}, "energy_without_thermal_terms_by_ωB97M-V_kJ_per_mol": -124.1, "centre": "Ge2", "centre's_charge": 1.71, "centre's_neighbours": [{"atoms": "Ge2–O5", "group": "O(Si), which leaves", "length_ang": 1.912, "bond_order": 0.52, "charge": -1.0, "hydrogen_bonds_accepted": 1}, {"atoms": "Ge2–O1", "group": "OH", "length_ang": 1.827, "bond_order": 0.67, "charge": -0.85, "hydrogen_bonds_accepted": 1, "angle_from_the_leaving_atom": 87}, {"atoms": "Ge2–O3", "group": "OH", "length_ang": 1.818, "bond_order": 0.7, "charge": -0.89, "hydrogen_bonds_accepted": 0, "angle_from_the_leaving_atom": 89}, {"atoms": "Ge2–O4", "group": "OH", "length_ang": 1.885, "bond_order": 0.59, "charge": -0.88, "hydrogen_bonds_accepted": 1, "angle_from_the_leaving_atom": 174}, {"atoms": "Ge2–O7", "group": "OH", "length_ang": 1.815, "bond_order": 0.69, "charge": -0.86, "hydrogen_bonds_accepted": 1, "angle_from_the_leaving_atom": 92}]}, {"point": "saddle 3", "what": "Between the two ends of its descents, Ge2–O5 breaks.", "unstable_mode_per_cm": "87i", "that_mode_mostly_changes": ["Ge2–O5"], "free_energy_at_25_C_kJ_per_mol": {"ωB97M-V": 9.5, "PBE0-D3(BJ)": 8.9, "r²SCAN-D4": 1.5, "LC-ωPBE-D3(BJ)": 19.4, "ωB97M-V in C-PCM": 0.4}, "energy_without_thermal_terms_by_ωB97M-V_kJ_per_mol": -85.5, "centre": "Ge2", "centre's_charge": 1.74, "centre's_neighbours": [{"atoms": "Ge2–O5", "group": "O(Si), which leaves", "length_ang": 2.555, "bond_order": 0.16, "charge": -1.05, "hydrogen_bonds_accepted": 2}, {"atoms": "Ge2–O1", "group": "OH", "length_ang": 1.781, "bond_order": 0.77, "charge": -0.86, "hydrogen_bonds_accepted": 0, "angle_from_the_leaving_atom": 82}, {"atoms": "Ge2–O3", "group": "OH", "length_ang": 1.799, "bond_order": 0.72, "charge": -0.9, "hydrogen_bonds_accepted": 0, "angle_from_the_leaving_atom": 173}, {"atoms": "Ge2–O4", "group": "OH", "length_ang": 1.793, "bond_order": 0.73, "charge": -0.85, "hydrogen_bonds_accepted": 1, "angle_from_the_leaving_atom": 74}, {"atoms": "Ge2–O12", "group": "OH", "length_ang": 1.779, "bond_order": 0.76, "charge": -0.86, "hydrogen_bonds_accepted": 1, "angle_from_the_leaving_atom": 85}]}, {"point": "the products' complex", "molecules": "GeH₄O₄ + SiH₃O⁻ + 6 H₂O", "free_energy_at_25_C_kJ_per_mol": {"ωB97M-V": -12.2, "PBE0-D3(BJ)": -16.4, "r²SCAN-D4": -24.3, "LC-ωPBE-D3(BJ)": -3.6, "ωB97M-V in C-PCM": -16.2}, "energy_without_thermal_terms_by_ωB97M-V_kJ_per_mol": -107.1, "centre": "Ge2", "centre's_charge": 1.77, "centre's_neighbours": [{"atoms": "Ge2–O5", "group": "O(Si), which leaves", "length_ang": 3.577, "bond_order": 0, "charge": -1.03, "hydrogen_bonds_accepted": 4}, {"atoms": "Ge2–O1", "group": "OH", "length_ang": 1.783, "bond_order": 0.75, "charge": -0.87, "hydrogen_bonds_accepted": 1}, {"atoms": "Ge2–O3", "group": "OH", "length_ang": 1.767, "bond_order": 0.8, "charge": -0.91, "hydrogen_bonds_accepted": 0}, {"atoms": "Ge2–O4", "group": "OH", "length_ang": 1.778, "bond_order": 0.77, "charge": -0.88, "hydrogen_bonds_accepted": 0}, {"atoms": "Ge2–O7", "group": "OH", "length_ang": 1.771, "bond_order": 0.78, "charge": -0.88, "hydrogen_bonds_accepted": 1}]}], "barrier": {"at_25_C_kJ_per_mol": {"ωB97M-V": 32.8, "PBE0-D3(BJ)": 31.8, "r²SCAN-D4": 29.8, "LC-ωPBE-D3(BJ)": 31.4, "ωB97M-V in C-PCM": 34.9}, "range_over_the_methods_kJ_per_mol": 5.1, "that_range_as_percent_of_ωB97M-V's_barrier": 16, "by_ωB97M-V_it_runs": "from intermediate 2 to saddle 3", "its_parts_by_ωB97M-V_kJ_per_mol": {"energy_in_a_vacuum": 31.9, "the_continuum": 6.7, "zero_point_energy": -4.0, "thermal_enthalpy": -0.4, "minus_T_times_entropy": -1.4}, "the_same_rise_by_the_structures'_B3LYP-D4_kJ_per_mol": 28.6}, "rates": [{"celsius": 25, "barrier_by_ωB97M-V_kJ_per_mol": 32.8, "log10_of_the_rate_per_second_with_1_mol_per_L_of_etchant": {"ωB97M-V": 7.0, "PBE0-D3(BJ)": 7.2, "r²SCAN-D4": 7.6, "LC-ωPBE-D3(BJ)": 7.3, "ωB97M-V in C-PCM": 6.7}}, {"celsius": 80, "barrier_by_ωB97M-V_kJ_per_mol": 32.9, "log10_of_the_rate_per_second_with_1_mol_per_L_of_etchant": {"ωB97M-V": 8.0, "PBE0-D3(BJ)": 7.9, "r²SCAN-D4": 8.5, "LC-ωPBE-D3(BJ)": 6.6, "ωB97M-V in C-PCM": 7.7}}], "another_path": {"mechanism": "associative: the centre takes a new group, and the bond breaks afterwards", "points": ["the reactants' complex", {"point": "saddle 4", "what": "Between the two ends of its descents, Ge2–O7 forms, H14 moves from O13 to O1 and H31 moves from O7 to O13.", "unstable_mode_per_cm": "102i", "that_mode_mostly_changes": ["Ge2–O7"], "free_energy_at_25_C_kJ_per_mol": {"ωB97M-V": 22.3, "PBE0-D3(BJ)": 20.4, "r²SCAN-D4": 10.1, "LC-ωPBE-D3(BJ)": 32.5, "ωB97M-V in C-PCM": 5.2}, "energy_without_thermal_terms_by_ωB97M-V_kJ_per_mol": -74.5, "centre": "Ge2", "centre's_charge": 1.72, "centre's_neighbours": [{"atoms": "Ge2–O5", "group": "O(Si), which leaves", "length_ang": 1.809, "bond_order": 0.66, "charge": -1.0, "hydrogen_bonds_accepted": 0}, {"atoms": "Ge2–O1", "group": "OH", "length_ang": 1.774, "bond_order": 0.78, "charge": -0.88, "hydrogen_bonds_accepted": 1, "angle_from_the_leaving_atom": 99}, {"atoms": "Ge2–O3", "group": "OH", "length_ang": 1.789, "bond_order": 0.75, "charge": -0.88, "hydrogen_bonds_accepted": 0, "angle_from_the_leaving_atom": 96}, {"atoms": "Ge2–O4", "group": "OH", "length_ang": 1.787, "bond_order": 0.74, "charge": -0.86, "hydrogen_bonds_accepted": 1, "angle_from_the_leaving_atom": 96}, {"atoms": "Ge2–O7", "group": "OH₂", "length_ang": 2.411, "bond_order": 0.21, "charge": -0.78, "hydrogen_bonds_accepted": 0, "angle_from_the_leaving_atom": 175}], "other_changing_bonds": [{"atoms": "O1–H14", "length_ang": 1.033, "bond_order": 0.64}, {"atoms": "O7–H31", "length_ang": 1.021, "bond_order": 0.67}, {"atoms": "O13–H14", "length_ang": 1.528, "bond_order": 0.21}, {"atoms": "O13–H31", "length_ang": 1.558, "bond_order": 0.19}]}, "intermediate 2", "saddle 3", "the products' complex"], "barrier_at_25_C_kJ_per_mol": {"ωB97M-V": 32.8, "PBE0-D3(BJ)": 34.8, "r²SCAN-D4": 29.8, "LC-ωPBE-D3(BJ)": 36.2, "ωB97M-V in C-PCM": 34.9}}, "net_reaction": {"about": "That bond's reaction with the neutral reagent, between separate molecules in the continuum with no explicit water, each at 1 mol/L but for water, which is pure. Against eight measured equilibria, ωB97M-V's net reactions are 28 kJ/mol (109%) too favourable for the four in which HF replaces a borate's OH, and 6 (47%) off on average for the rest.", "smiles": "O + [OH][Ge]([OH])([OH])[O][SiH3] >> O[SiH3] + [OH][Ge]([OH])([OH])[OH]", "free_energy_at_25_C_kJ_per_mol": {"ωB97M-V": 0.3, "PBE0-D3(BJ)": 0.3, "r²SCAN-D4": -0.8, "LC-ωPBE-D3(BJ)": 1.9, "CCSD(T)": 1.5, "ωB97M-V in C-PCM": 1.9}, "energy_without_thermal_terms_by_ωB97M-V_kJ_per_mol": 11.6}, "starts_in_the_search": 10091, "series": ["Ge–OSiH₃, with OH or F on the centre, in which what changes is the number of F groups on the centre", "Ge(OH)₃–OSiH₃ with each etchant"], "structures_ang": {"the separate cluster": ["O 1.865 -1.162 -1.121", "Ge 0.266 -0.451 -0.840", "O -0.191 0.815 -1.991", "O -1.086 -1.580 -1.021", "O 0.420 0.152 0.808", "Si -0.483 0.978 1.921", "H 1.944 -1.561 -2.004", "H 0.478 1.516 -2.065", "H -0.996 -2.368 -0.460", "H -0.630 2.396 1.510", "H 0.240 0.899 3.210", "H -1.827 0.366 2.054"], "the reactants' complex": ["O 0.013 1.196 -0.292", "Ge -1.404 0.226 -0.131", "O -1.060 -1.526 0.107", "O -2.508 0.658 1.197", "O -2.475 0.352 -1.560", "Si -2.291 0.399 -3.193", "O -0.924 0.520 3.440", "O 2.596 -0.624 1.944", "O 0.812 -2.314 -1.714", "O 2.182 -0.167 -0.789", "O 0.155 -1.907 2.516", "O 0.019 3.137 -2.104", "O 1.113 1.820 2.086", "H 1.355 0.401 -0.639", "H -0.411 -1.869 -0.562", "H -2.018 0.637 2.060", "H -0.868 0.226 -3.578", "H -3.090 -0.695 -3.801", "H -2.784 1.697 -3.716", "H -0.199 1.073 3.055", "H -0.603 -0.396 3.288", "H 1.797 -1.150 2.168", "H 1.267 -3.132 -1.464", "H 1.432 -1.583 -1.460", "H 2.786 0.364 -1.328", "H 2.554 -0.520 0.967", "H -0.312 -1.870 1.642", "H 0.050 -2.814 2.840", "H 0.005 2.395 -1.430", "H 0.379 2.733 -2.906", "H 1.746 1.074 2.159", "H 0.687 1.658 1.198"], "saddle 1": ["O 0.462 -1.437 1.622", "Ge 0.913 0.260 1.853", "O 2.567 0.657 2.405", "O 0.006 1.497 0.933", "O 0.114 0.518 3.457", "Si -1.245 1.298 3.933", "O 2.148 -0.071 -0.177", "O -0.935 1.055 -2.871", "O 0.396 -1.289 -3.371", "O -2.219 0.442 -0.480", "O 1.105 2.126 -1.502", "O -1.848 -2.279 -0.775", "O 0.784 -2.152 -0.913", "H 0.584 -1.761 0.676", "H 3.179 0.514 1.665", "H 0.434 1.791 0.093", "H -1.097 2.773 3.830", "H -2.426 0.891 3.126", "H -1.494 0.948 5.354", "H 1.967 0.672 -0.790", "H -1.469 0.850 -2.065", "H -0.503 0.195 -3.104", "H 0.550 -1.659 -2.442", "H -0.147 -1.952 -3.822", "H -2.110 -0.540 -0.520", "H -1.494 0.759 0.101", "H 1.354 3.021 -1.775", "H 0.363 1.830 -2.101", "H -2.075 -2.770 0.028", "H -0.841 -2.312 -0.827", "H 1.708 -0.889 -0.584", "H 1.272 -2.987 -0.956"], "intermediate 1": ["O -0.031 -0.989 1.821", "Ge 0.368 0.751 1.876", "O 1.722 1.373 2.879", "O -0.355 1.847 0.647", "O -0.877 1.144 3.165", "Si -2.319 0.462 3.516", "O 1.932 0.280 0.443", "O -0.089 0.848 -3.198", "O 1.388 -1.459 -3.021", "O -1.990 0.438 -1.207", "O 1.428 2.192 -1.446", "O -1.440 -2.265 -1.002", "O 1.126 -1.940 -0.439", "H 0.367 -1.445 1.030", "H 2.557 1.253 2.400", "H 0.265 2.082 -0.081", "H -2.169 -0.800 4.290", "H -3.095 1.420 4.346", "H -3.108 0.157 2.292", "H 1.963 0.937 -0.290", "H -0.825 0.706 -2.555", "H 0.409 -0.008 -3.194", "H 1.301 -1.686 -2.041", "H 0.994 -2.209 -3.490", "H -1.832 -0.528 -1.069", "H -1.495 0.887 -0.488", "H 1.833 3.003 -1.786", "H 0.915 1.778 -2.195", "H -1.865 -2.661 -0.227", "H -0.463 -2.225 -0.772", "H 1.701 -0.641 0.011", "H 1.682 -2.701 -0.215"], "saddle 2": ["O 0.348 -1.598 1.614", "Ge 0.755 0.134 1.820", "O 2.306 0.619 2.601", "O -0.263 1.399 1.031", "O -0.165 0.231 3.414", "Si -1.215 1.327 4.011", "O 1.878 -0.025 0.055", "O -0.884 1.115 -2.898", "O 0.585 -1.125 -3.516", "O -2.254 0.256 -0.635", "O 0.995 2.187 -1.314", "O -1.625 -2.410 -1.050", "O 1.009 -2.034 -1.058", "H 0.567 -1.915 0.705", "H 3.016 0.596 1.940", "H 0.163 1.798 0.238", "H -0.676 2.714 3.971", "H -2.515 1.322 3.287", "H -1.484 0.980 5.432", "H 1.759 0.757 -0.530", "H -1.446 0.822 -2.140", "H -0.400 0.297 -3.175", "H 0.758 -1.512 -2.603", "H 0.074 -1.801 -3.985", "H -2.052 -0.707 -0.716", "H -1.615 0.601 0.026", "H 1.320 3.057 -1.586", "H 0.326 1.893 -1.992", "H -1.851 -2.954 -0.281", "H -0.625 -2.358 -1.048", "H 1.558 -0.906 -0.508", "H 1.652 -2.756 -1.105"], "intermediate 2": ["O -0.189 1.233 -1.400", "Ge 1.255 0.414 -0.639", "O 2.909 1.137 -0.859", "O 1.355 -0.639 -2.199", "O 0.988 1.549 0.877", "Si 2.038 2.338 1.846", "O 1.137 -1.076 0.392", "O -1.391 0.870 2.098", "O -2.808 -0.842 0.440", "O -0.891 -2.035 -2.905", "O -0.923 -2.782 -0.193", "O 0.428 -0.927 3.113", "O -2.528 0.140 -2.172", "H -0.460 1.951 -0.806", "H 3.325 0.771 -1.655", "H 2.029 -1.328 -2.094", "H 2.621 3.542 1.195", "H 1.297 2.792 3.055", "H 3.160 1.471 2.297", "H 1.003 -0.885 1.347", "H -0.611 1.190 1.585", "H -1.894 0.291 1.476", "H -2.879 -0.428 -0.447", "H -2.182 -1.591 0.285", "H -0.063 -1.530 -2.694", "H -1.593 -1.357 -2.817", "H -0.984 -2.671 -1.170", "H -0.146 -2.217 0.042", "H -0.292 -0.282 2.900", "H 0.999 -0.466 3.746", "H -3.037 0.773 -2.698", "H -1.673 0.594 -1.946"], "saddle 3": ["O 1.000 -1.764 3.001", "Ge 0.659 -0.189 2.243", "O 0.494 0.747 3.770", "O 2.008 0.694 1.459", "O 1.197 -1.492 0.112", "Si 2.262 -2.663 -0.219", "O -1.619 -0.091 -2.569", "O -1.646 2.523 0.605", "O -1.377 -1.873 -0.393", "O 0.896 0.406 -1.830", "O 0.978 2.736 -0.235", "O -0.960 -0.004 1.528", "O -3.100 2.041 -1.713", "H 1.109 -2.457 2.330", "H 0.315 1.686 3.607", "H 2.231 0.161 0.672", "H 3.656 -2.148 -0.383", "H 2.317 -3.682 0.879", "H 1.924 -3.403 -1.472", "H -0.663 0.135 -2.376", "H -1.466 1.624 0.963", "H -2.197 2.367 -0.198", "H -0.381 -1.854 -0.312", "H -1.567 -1.363 -1.209", "H 1.017 -0.285 -1.126", "H 0.926 1.264 -1.347", "H 0.028 2.756 0.038", "H 1.402 2.180 0.451", "H -2.617 1.257 -2.076", "H -1.183 -0.667 0.821", "H -1.649 -0.359 -3.499", "H -3.994 1.719 -1.521"], "the products' complex": ["O 1.040 1.843 0.789", "Ge 1.879 1.338 -0.701", "O 0.780 1.434 -2.082", "O 3.268 2.407 -1.001", "O -1.164 -0.286 -1.648", "Si -2.428 -0.423 -2.649", "O 2.630 -0.258 -0.540", "O -1.024 -1.966 0.489", "O 1.020 0.346 3.060", "O -1.566 1.448 0.414", "O -1.637 -0.239 2.647", "O 0.986 -1.916 -2.323", "O 1.575 -1.794 1.360", "H 0.045 1.762 0.662", "H 0.010 0.788 -1.963", "H 2.999 3.315 -1.215", "H -2.257 -1.536 -3.632", "H -3.702 -0.696 -1.916", "H -2.656 0.819 -3.450", "H 2.243 -0.814 0.201", "H -1.384 -1.448 1.238", "H -1.089 -1.359 -0.296", "H 1.144 0.972 2.303", "H 1.469 0.741 3.822", "H -1.751 0.891 1.200", "H -1.473 0.806 -0.341", "H -0.734 -0.025 2.981", "H -2.223 -0.240 3.418", "H 1.694 -1.454 -1.836", "H 0.188 -1.376 -2.107", "H 0.652 -1.922 1.019", "H 1.465 -1.157 2.098"], "saddle 4": ["O 0.125 -0.936 1.363", "Ge 0.174 0.804 1.703", "O 1.257 1.408 2.993", "O -0.286 1.959 0.420", "O -1.362 0.944 2.648", "Si -2.546 -0.104 3.073", "O 2.312 0.722 0.591", "O -0.058 0.514 -3.108", "O 0.571 -2.018 -2.231", "O -2.202 0.825 -1.309", "O 1.525 2.135 -1.656", "O -1.675 -1.805 -0.573", "O 2.038 -1.712 -0.146", "H 0.907 -1.304 0.797", "H 2.162 1.428 2.641", "H 0.396 2.098 -0.279", "H -3.547 0.647 3.871", "H -3.224 -0.683 1.885", "H -2.023 -1.222 3.902", "H 2.271 1.262 -0.225", "H -0.876 0.660 -2.577", "H 0.213 -0.406 -2.871", "H 1.219 -1.973 -1.437", "H 0.865 -2.750 -2.792", "H -2.133 -0.126 -1.052", "H -1.623 1.280 -0.659", "H 1.688 2.976 -2.108", "H 0.995 1.568 -2.283", "H -1.139 -1.524 0.204", "H -0.988 -2.001 -1.249", "H 2.362 -0.245 0.265", "H 2.600 -2.420 0.198"]}, "run_times": ["search by a learned potential (OrbMol-v2) plus a model of solvation (32 atoms): 1,008 s on 32 vCPUs (AMD EPYC).", "convergence of saddles, with the descents to their ends, by B3LYP-D4 in C-PCM water, in PySCF, 4 runs (32 atoms): 674 to 1,009 s each on 16 vCPUs (AMD EPYC, Intel Xeon).", "relaxation of the lowest candidates by B3LYP-D4 in C-PCM water, in PySCF, 4 runs (32 atoms): 556 to 968 s each on 16 vCPUs (AMD EPYC, Intel Xeon).", "vibrations by B3LYP-D4 in C-PCM water, in PySCF, 8 runs (32 atoms): 817 to 1,364 s each on 32 vCPUs (AMD EPYC).", "search by a learned potential (OrbMol-v2) plus a model of solvation, 2 runs (12 to 20 atoms): 72 to 803 s each on 16 vCPUs (AMD EPYC).", "relaxation of the lowest candidates by B3LYP-D4 in C-PCM water, in PySCF, 5 runs (3 to 20 atoms): 17 to 307 s each on 4 vCPUs (AMD EPYC, Intel Xeon).", "vibrations by B3LYP-D4 in C-PCM water, in PySCF, 4 runs (3 to 12 atoms): 7 to 275 s each on 4 vCPUs (AMD EPYC).", "vibrations by B3LYP-D4 in C-PCM water, in PySCF (20 atoms): 323 s on 16 vCPUs (AMD EPYC).", "search by a learned potential (OrbMol-v2) plus a model of solvation, 3 runs (3 to 9 atoms): 10 to 198 s each on 4 vCPUs (AMD EPYC, Intel Xeon).", "def2-TZVPD single points in PySCF, in four functionals in SMD water, and in ωB97M-V also in C-PCM and a vacuum, 8 runs (32 atoms): 730 to 1,444 s each on 8 vCPUs (AMD EPYC, Intel Xeon).", "def2-TZVPD single points in PySCF, in four functionals in SMD water, and in ωB97M-V also in C-PCM and a vacuum, 5 runs (3 to 20 atoms): 18 to 290 s each on 4 vCPUs (AMD EPYC)."]}